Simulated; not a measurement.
{"formula": "Pd2PtGe", "space_group": "P4/mmm", "property": "optical response and colour of a metal", "method": {"name": "r²SCAN", "program": "dft", "known_error": "In our tests on 21 metals, its reflectance near 633 nm missed the measured one by 4 percentage points in the median, but by 19 to 28 in copper, TiN and AuAl₂, and in an earlier test by 38 in VN."}, "notes": ["The spectrum is that of independent particles, without local fields or spin–orbit coupling. The free electrons' damping isn't calculated, but taken as 0.1 eV. The transitions between bands are smeared by 0.1 eV, and their lifetimes, which would smooth peaks and dips, are left out.", "A reflectance is a flat surface's at normal incidence, and the colour is that of its mirror reflection in daylight. They and ε are means over polarisations. The film is free-standing and has that mean ε, and the sunlight is AM1.5G. The sphere is far smaller than the wavelength, and a value for a range is a mean over photon energy.", "The lowest plasmon is taken as the first energy at which ε₁ rises through zero with an ε₂ under 2, or under 5 if that zero is sharp. The strongest peak of energy loss can lie far higher. Over 8 eV ε₁ often grazes zero, so the plasmon can be many eV wide, and another zero could have counted. Its energy hasn't been tested against measurement."], "structure": {"cell": {"a": 3.877, "c": 3.964}, "sites": [["Pd", "2e", 0, 0.5, 0.5], ["Pt", "1a", 0, 0, 0], ["Ge", "1c", 0.5, 0.5, 0]], "relaxed_in": "r²SCAN", "starting_structure": "a calculated one from the Alexandria database"}, "values": {"unscreened_plasma_energy_of_free_electrons_eV": 2.31, "least_unscreened_plasma_energy_over_polarisations_eV": 2.22, "polarisation_of_plasmon_and_onset": "along c", "lowest_plasmon_eV": 15.09, "interband_onset_eV": null, "reflectance_percent": {"450 nm": 65, "550 nm": 67, "633 nm": 66, "650 nm": 64}, "permittivity_at_633_nm": {"ε1": 12, "ε2": 52}, "interband_ε2": {"0.5 eV": 26, "0.75 eV": 24, "1 eV": 26, "1.25 eV": 32, "1.5 eV": 36, "2 eV": 52, "3 eV": 18, "5 eV": 6.6}, "colour_CIELAB": {"L*": 85, "a*": 0, "b*": 1, "C*": 1}, "sunlight_absorbed_by_an_opaque_piece_percent": 39, "daylight_through_a_10_nm_film_percent": 9, "width_of_hyperbolic_range_eV": 0.0, "absorption_of_a_small_sphere_in_water_um2_per_um3": {"400 to 700 nm": 8.5, "700 to 1350 nm": 2.1}, "mean_interband_ε2_from_800_to_2500_nm": 29}, "ground_state": {"method": "r²SCAN", "program": "dft", "energy_above_hull_meV_per_atom": 82, "magnetic_order": "none"}, "notes_on_the_results": {"notes": ["The free electrons' plasma energy is 2.31 eV (2.2 across c and 2.5 along c). The plasmon is given for light polarised along c, where the crystal conducts best. That polarisation's ε₁ first rises through zero at 0.35 eV, but with an ε₂ of 42 that is too damped to count as a plasmon. The lowest zero that is sharp, or has little loss, is the plasmon at 15.09 eV.", "Up to 8 eV, the mean ε₂ of the transitions between bands has local peaks of 52 at 2.0 eV and 7.9 at 5.7 eV. For light polarised along c, the ε₂ of the transitions between bands is already over 1 at 0.3 eV, the lowest energy that is looked at, so no onset is given. A clear window, in which it stays under 1 just above the plasmon, is looked for only where the plasmon lies under 5 eV.", "The absorption of a small sphere of it in water has no strong, clear peak between 0.5 and 5 eV, but rises to 73 μm² per μm³ by 5 eV. The sphere's plasmon needs ε₁ near −3.5 and a small ε₂.", "From 7.59 eV to 8 eV, the highest that is looked at, ε₁ is negative for one polarisation and positive for another, and that is the widest of several such stretches. But to count as hyperbolic it has to be larger in size than ε₂ in both, and no such range is 0.05 eV wide. Within that stretch it comes nearest at 7.88 eV, where ε is −1.2 + 3.8i across c and 0.52 + 4.1i along c.", "The remaining notes are on the crystal's structure and ground state.", "Another structure of this formula, one from Alexandria in space group Fmmm, lies 66 meV per atom below the crystal."]}, "run_times": {"this_property": ["r²SCAN single point with independent-particle optics (4 atoms, 972 k-points, 486-point k-mesh for the optics, 70 bands, k·p interpolation between the k-points): 37 s on 4 vCPUs (AMD EPYC)."]}}